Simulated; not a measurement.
{"formula": "Rb2PbPu3O12", "space_group": "R-3m", "property": "effective masses", "method": {"name": "r²SCAN without spin–orbit coupling or phonons, as the bare bands' conductivity masses, averaged over each edge's carriers at 300 K", "program": "The DFT code and BoltzTraP2 26.3.1"}, "notes": ["A carrier's mass is the harmonic mean over directions.", "The distance to the next band is the least at one k-point, among the states within 0.1 eV of the edge.", "The masses are averaged over magnetic domains.", "The moments are held in their order, which a real crystal may have lost at 300 K. Another order, even of nearly the same energy, can halve or double a heavy mass.", "Values are capped at 50 mₑ. A heavier mass is only rough, and the interpolation's noise can make it far too light.", "In reality an actinide's 5f bands are much changed by spin–orbit coupling and by correlation, which are left out, so the figures for any edge that is made of them are only a rough guide.", "The remaining notes are on the crystal's structure and ground state.", "A partly filled 5f shell has several states in r²SCAN, and a calculation can end in one that is up to 0.1 eV per atom above the lowest, with another gap and another ranking of the magnetic orders.", "r²SCAN puts the filled 5f levels of plutonium too high and the empty ones too low, so the real gap may be much wider than r²SCAN's, as it was by 1.5 to 2 eV in our tests of three dioxides.", "The ground state's band edges weren't searched for again with spin–orbit coupling, so its gap with that may be too wide. The ground state's two gaps alone don't show whether spin–orbit coupling has inverted the bands.", "With spin–orbit coupling a gap in r²SCAN is usually too narrow, unless the bands are inverted, so it needn't be nearer the real one than the gap without.", "r²SCAN can choose the wrong magnetic order, or give one to a crystal that really has none."], "caution": "Some of these results are doubtful; see the notes after them.", "structure": {"cell": {"a": 8.023, "c": 16.638}, "sites": [["Rb", "6c", 0, 0, 0.395], ["Pb", "3a", 0, 0, 0], ["Pu", "9d", 0.5, 0, 0.5], ["O", "18h", 0.1257, 0.8743, 0.143], ["O", "18h", 0.1443, 0.8557, 0.7257]], "relaxed_in": "r²SCAN", "starting_structure": "a calculated one from the Alexandria database"}, "values": {"electron_mass_mₑ": 10, "electron_masses_by_direction_mₑ": {"in the ab plane": 7.0, "along c": "over 50"}, "electron_density_of_states_mass_mₑ": 12, "effective_density_of_conduction_states_at_300_K_per_cm3": 1e+21, "distance_to_the_next_conduction_band_of_its_spin_eV": 0.0, "hole_mass_mₑ": 14, "hole_masses_by_direction_mₑ": {"in the ab plane": 9.7, "along c": "over 50"}, "hole_density_of_states_mass_mₑ": 9.8, "effective_density_of_valence_states_at_300_K_per_cm3": 7.7e+20, "distance_to_the_next_valence_band_of_its_spin_eV": 0.39}, "ground_state": {"method": "r²SCAN", "program": "dft", "energy_above_hull_meV_per_atom": 62, "magnetic_order": "antiferromagnetic", "kind_of_order_is_decided_in_this_method": false}, "notes_on_the_results": {"notes": ["Electrons: 7.00 mₑ in the ab plane and 800 along c, with a harmonic mean of 10.5. Their density-of-states mass, with all bands and valleys, is 11.7 mₑ. At the edge's own wavevector, the next band of its spin lies 0.06 eV higher. Among the states within 0.1 eV of the edge, that vertical distance falls to zero.", "Holes: 9.65 mₑ in the ab plane and 110 along c, with a harmonic mean of 13.9. Their density-of-states mass, with all bands and valleys, is 9.84 mₑ. At the edge's own wavevector, the next band of its spin lies 0.60 eV lower. Among the states within 0.1 eV of the edge, that vertical distance falls to about 0.39 eV.", "The gap of these bands, 1.09 eV, is well under HSE06's, 2.77, so their edges may be other states than the real ones, or have other shapes.", "The magnetic cell is twice as large as the crystal's primitive cell. That folds the bands, so the next band can be the same one, brought from another wavevector.", "The remaining notes are on the crystal's structure and ground state.", "The ground state's moments on plutonium are the spins alone, without the orbital moments that spin–orbit coupling brings. The real moments on plutonium, and their order, may be quite different, or they may vanish.", "In its magnetic order, a distortion strains the crystal by up to 1.9% and shifts atoms by up to 0.08 Å, which is averaged out in the structure that is given."], "on_the_method": {"known_error": "We have no test on magnets or on bands as narrow as its electrons' and holes', whose masses depend strongly on the functional, and whose real carriers often hop as small polarons."}}, "run_times": {"this_property": ["r²SCAN single point with band energies, 6 runs (36 atoms, 60 k-points, spin-polarised): from 3.6 min (bands at 32 k-points) to 13 min (bands at 184 k-points) on 16 vCPUs (Intel Xeon), summing to 53 min.", "BoltzTraP2, band interpolation and Boltzmann transport (36 atoms, 22 bands, 176 irreducible k-points): 5 s on 4 vCPUs (Intel Xeon).", "Together these used 14 vCPU-hours."]}}